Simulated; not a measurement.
{"formula": "Ca2Cu", "space_group": "C2/m", "property": "relaxed structure and formation energy", "method": {"name": "r²SCAN", "program": "dft", "known_error": "On layered and molecular crystals in our tests, it missed measured formation enthalpies by 0.09 eV per atom on average, and without dispersion forces made volumes 4% too large. Its competing phases and elements may have used any of our builds. Put on one zero, their energies agreed within 0.13 meV per atom in nine of ten, but about one magnetic run in fifty ended in another state."}, "notes": ["A learned potential took the relaxation's first steps, and DFT finished it. No distortion of lower symmetry was looked for, except any that an order of spins or orbitals brings, so the crystal may be unstable against one.", "The hull is built from a list of measured and predicted phases of these elements, in the same method. Most of those were relaxed by a learned potential and then loosely by DFT, which in a few left the potential's cell as it was.", "In our tests the cohesive energies of 22 transition metals missed by 0.4 eV per atom on average, and a compound carries its elements' errors in proportion.", "The states at the Fermi level are averaged over about 0.1 eV.", "A label such as Ca1 counts that element's sites, in the structure's order.", "The formation energy is relative to fcc Ca and fcc Cu."], "caution": "Some of these results are doubtful; see the notes after them.", "values": {"formation_energy_eV_per_atom": -0.056, "energy_above_hull_meV_per_atom": 29, "cohesive_energy_eV_per_atom": 2.74, "band_gap_eV": 0.0, "states_at_fermi_level_per_eV_per_atom": 0.73, "unenhanced_sommerfeld_coefficient_mJ_per_K2_per_mol_of_atoms": 1.73, "density_g_per_cm3": 2.66, "volume_Å3_per_atom": 29.92, "magnetic_order": "none", "dimensions_of_bonding": 2, "is_polar": false, "nearest_neighbours_Å": {"Cu–Cu": 2.46, "Ca–Cu": 2.99}, "neighbours": {"Ca1": "4 Cu (2 at 2.99 and 2 at 3.04 Å) and 10 Ca at 3.70 to 4.10 Å", "Ca2": "3 Cu (2 at 3.02 and 1 at 3.22 Å) and 10 Ca at 3.65 to 4.00 Å", "Cu": "1 Cu at 2.46 Å and 7 Ca at 2.99 to 3.22 Å"}, "lowest_mixture_of_other_formulas": [{"formula": "Ca3Cu2", "space_group": "Cmc2_1", "share_of_atoms": 0.833, "formation_energy_eV_per_atom": -0.092, "structure_is_by_analogy": true}, {"formula": "Ca", "share_of_atoms": 0.167}], "energy_above_that_mixture_meV_per_atom": 21}, "structure": {"cell": {"a": 13.104, "b": 3.978, "c": 8.72, "beta": 127.81}, "sites": [["Ca", "4i", 0.0789, 0, 0.3757], ["Ca", "4i", 0.3207, 0, 0.9109], ["Cu", "4i", 0.3945, 0, 0.3379]], "relaxed_in": "r²SCAN", "before_relaxation": {"source": "a calculated one from the Alexandria database", "space_group": "C2/m", "cell": {"a": 12.734, "b": 4.089, "c": 8.591, "beta": 126.81}, "sites": [["Ca", "4i", 0.0788, 0, 0.3716], ["Ca", "4i", 0.3218, 0, 0.9131], ["Cu", "4i", 0.3897, 0, 0.3369]]}}, "notes_on_the_results": {"notes": ["The strongest bonds, judged by their lengths, form layers, and the shortest contact between those is Ca–Ca at 3.94 Å.", "The crystal lies 29 meV per atom above another structure of this formula, one from the Materials Project in space group Pnma. That structure has a formation energy of −0.084 eV per atom and 30.5 Å³ per atom, and is listed with 12 atoms in its primitive cell. On its own mesh of k-points, that structure's gap is zero in r²SCAN. The Materials Project or the COD lists a sample in that space group.", "No lower state came from starting with parallel or opposed spins. The first, coarse run had moments, which died in the relaxation.", "The Ca–Ca contact of 3.94 Å isn't counted as a bond, but is at most 5% longer than the bonds in Ca metal, so the crystal's bonding may well be three-dimensional after all."]}, "run_times": {"relaxation_and_ground_state": ["The learned potential PET-MAD, first guess at the structure, which DFT may not use (6 atoms): 9 s on 4 vCPUs (AMD EPYC).", "r²SCAN single point, 10 runs (6 atoms): from 8 s (200 k-points, light settings) to 63 s (200 k-points, spin-polarised, light settings) on 4 vCPUs (Intel Xeon), summing to 4.9 min.", "r²SCAN single point, 2 runs (12 atoms, 96 k-points, spin-polarised, light settings): 38 to 62 s each on 16 vCPUs (Intel Xeon).", "r²SCAN relaxation (6 atoms, 240 k-points, spin-polarised, 4 steps): 43 s on 16 vCPUs (Intel Xeon).", "r²SCAN single point with band energies (6 atoms, 240 k-points, bands at 347 k-points): 6 s on 16 vCPUs (AMD EPYC).", "Together these used 60 vCPU-minutes."]}}